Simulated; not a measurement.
{"formula": "RaSrCrAmO6", "space_group": "C2/c", "property": "magnetic ordering temperature, exchange couplings and magnons", "method": {"name": "r²SCAN linear response, with a classical Monte Carlo", "program": "The DFT code and UppASD 6.0.2", "known_error": "On insulators it came within a fifth of the measured ordering temperature for 10 of 16 in our first test, but within a quarter for only 3 of 11 in a second, where it gave 0.5 to 5 times the measured one."}, "notes": ["These values belong to the calculated collinear order, which may well not be the real one, and another order would have others.", "The spins are turned slightly, with all the electrons free to relax, and the energy is mapped on E = −Σ J e·e over pairs of unit vectors, so a positive J favours parallel spins.", "The response is on a k-mesh of 96 points, with 212 empty bands and a smearing of 0.05 eV.", "The response leaves out the U with which the crystal was relaxed.", "The Curie–Weiss temperature is much rougher than an ordering temperature, and can have the wrong sign where couplings compete.", "For Cr, Mn, Fe and Ni, r²SCAN's couplings are about 1.1 to 1.7 times too strong (judging by Alaei et al., arXiv:2504.15764). Classical spins order too low, which partly hides that in the temperature.", "The remaining notes are on the crystal's structure and ground state.", "Nearly all the compounds of Am and Ra from which the hull is built are copies of like elements' compounds, so a missing competing phase is likelier than usual.", "A partly filled 5f shell has several states in r²SCAN, and a calculation can end in one that is up to 0.1 eV per atom above the lowest, with another gap and another ranking of the magnetic orders. In our tests against measurement, r²SCAN bound trivalent americium too weakly, by about 0.8 eV for each Am atom, and tetravalent by 0.4. So it can make americium divalent where it really isn't.", "The ground state's moments on americium are the spins alone, without the orbital moments that spin–orbit coupling brings. In trivalent americium, the usual kind, the orbital moment cancels the spin, so americium may really have no moment.", "r²SCAN puts the filled 5f levels of americium too high and the empty ones too low, so the real gap may be much wider than r²SCAN's, as it was by 1.5 to 2 eV in our tests of three dioxides.", "r²SCAN+U can choose the wrong magnetic order, or give one to a crystal that really has none."], "caution": "Some of these results are doubtful; see the notes after them.", "values": {"curie_temperature_K": null}, "structure": {"cell": {"a": 8.25, "b": 8.263, "c": 8.219, "beta": 90.05}, "sites": [["Ra", "4e", 0, 0.0007, 0.25], ["Sr", "4e", 0, 0.5037, 0.25], ["Cr", "4c", 0.25, 0.25, 0], ["Am", "4d", 0.25, 0.25, 0.5], ["O", "8f", 0.0067, 0.2589, 0.0147], ["O", "8f", 0.2343, 0.2552, 0.7568], ["O", "8f", 0.2451, 0.4934, 0.9997]], "relaxed_in": "r²SCAN+U (U = 1 eV on Cr)", "starting_structure": "a guess, made by putting other elements into another crystal's structure, with its cell estimated from like compounds, by learned potentials and a fit to DFT's volumes"}, "ground_state": {"method": "r²SCAN+U", "program": "dft", "energy_above_hull_meV_per_atom": 69, "magnetic_order": "ferrimagnetic"}, "notes_on_the_results": {"notes": ["Because of the f moments of Am, none of the figures below is given as a value.", "In this calculation it is an insulator, with a gap of 0.38 eV. That is judged on a k-mesh, between whose points so narrow a gap may close. Its spins are Cr 2.98 and Am 3.97 μB, with what they induce around them. Spin–orbit coupling is left out, and the functional describes the f moments of Am badly, so what follows may be far from the truth.", "The chief couplings in meV, each with the first atom's number of such neighbours and how their spins lie: Cr–Am −5.05 (2 at 4.11 Å, opposed), −7.56 (2 at 4.13 Å, opposed), −5.35 (2 at 4.13 Å, opposed); Cr–Cr −2.45 (2 at 5.83 Å, parallel), +0.62 (2 at 5.83 Å, parallel), −0.61 (8 at 5.83 Å, parallel); Am–Am −0.19 to +0.55 (12 at 5.83 Å, parallel), −1.45 (2 at 8.22 Å, parallel), −1.70 (4 at 8.26 Å, parallel).", "All of one atom's couplings add up to: Cr +27.5, Am +30.7 meV. In such a sum each counts as positive where it favours this order. The model fades them out between 7 and 14 Å, and each sum is of the faded ones, though the chief couplings are given whole. In the model, parallel spins lie 37 meV per spin above this order, with the structure held.", "In the model this order is stable against every small turn, so no spiral, canting or other order lies lower.", "In a classical Monte Carlo (UppASD) it orders at 66 K, against 113 K in mean field. The Curie–Weiss temperature is −170 K for these classical spins. In a ferrimagnet the Curie–Weiss temperature describes only the susceptibility far above the transition, and says little about the transition itself.", "Magnons, by UppASD's linear spin-wave theory without anisotropy: their band is 22 meV wide, and the stiffness D of ħω = Dq² is 165 meV Å², the geometric mean of three principal values that run from 120 to 240. That is an exchange stiffness A of 0.47 pJ/m.", "In our tests this response put near neighbours' couplings up to about 4 meV too far in favour of the order that it started from. With couplings as weak as these, that can decide whether the order is stable, and raise its temperature and its magnons' energies and speeds.", "With the same couplings, quantum spins that all had one S would have mean-field and Curie–Weiss temperatures (S + 1)/S times as large as these classical ones. But the model's moments differ in size, and if the real spins do too, no such factor holds.", "The remaining notes are on the crystal's structure and ground state.", "The crystal's relaxation began in space group P-1 with 20 atoms in the primitive cell, and ended within 0.03 Å of the higher symmetry of space group C2/c.", "Against the structure on which the magnetic orders were first compared, the lowest one's relaxation shifts atoms by up to 0.13 Å."]}, "run_times": {"this_property": ["r²SCAN single point (20 atoms, 60 k-points, spin-polarised, light settings): 20 s on 16 vCPUs (AMD EPYC).", "r²SCAN single point with exchange couplings (20 atoms, 96 k-points, spin-polarised): 25 min on 16 vCPUs (Intel Xeon).", "UppASD, classical Heisenberg Monte Carlo temperature scan with the model's ground state and spin waves (4 spins and 340 couplings per cell, supercells of some thousands of spins): 18 s on 16 vCPUs (AMD EPYC).", "Together these used 6.8 vCPU-hours."]}}